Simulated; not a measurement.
{"formula": "Cd3ZnTe4", "space_group": "P-43m", "property": "point defect", "of": {"defect": "Al on Zn's site"}, "method": {"name": "HSE06 supercell at one k-point, with the atoms relaxed from where r²SCAN+rVV10 left them after a search in PBEsol, and corrected for its size, with r²SCAN+rVV10's changes of energy in a larger supercell of 96 atoms", "program": "VASP 6.6.1, with our DFT code for the band gap and the permittivities, and pydefect 0.10.1 for the correction", "known_error": "Twenty donors' levels were 0.13 eV from measured ones on average, but the eight deeper than 0.1 eV were 0.3 off and the worst 1.2; those tests had no larger supercell and no relaxation in the hybrid."}, "notes": ["Charges from +1 to −1 were calculated, in a supercell of 48 atoms whose images lie 11.1 Å apart. There, at one mean-value k-point, away from Γ, VASP relaxed eleven defect structures with PBEsol, and then, with r²SCAN+rVV10, the best at each charge that the defect held. A relaxation stops, often at its first step in the second functional, once it is predicted to gain under 4 meV more in the first or 8 meV in the second, and that gain is counted. One that runs out of steps may have up to 50 meV left. The size correction (after Kumagai and Oba) uses a static permittivity of 10.5.", "Only the nearest neighbours are listed, so longer bonds may be left out.", "A shallow level's depth isn't the hybrid's own, since the model takes its mass and permittivity from the study in r²SCAN.", "The remaining notes are on the crystal's structure and ground state.", "The gap in r²SCAN+rVV10 is typically 20 to 30% too narrow, by our tests.", "With spin–orbit coupling a gap in r²SCAN+rVV10 is usually too narrow, so it needn't be nearer the real one than the gap without."], "structure": {"cell": {"a": 6.406}, "sites": [["Cd", "3c", 0, 0.5, 0.5], ["Zn", "1a", 0, 0, 0], ["Te", "4e", 0.2393, 0.2393, 0.2393]], "relaxed_in": "r²SCAN+rVV10", "starting_structure": "an ordered model of a disordered alloy, made by putting other elements into a structure from the Materials Project or the Crystallography Open Database and relaxing it with the learned potential PET-OMat"}, "values": {"host_band_gap_eV": 1.71, "stable_charges": [1, 0], "transition_levels": [{"charges": "+1/0", "above_valence_band_eV": 1.7, "below_conduction_band_eV": 0.01, "kind": "shallow donor"}]}, "ground_state": {"method": "r²SCAN+rVV10", "program": "our DFT code", "energy_above_hull_meV_per_atom": 8, "magnetic_order": "none"}, "notes_on_the_results": {"notes": ["VASP then relaxed the perfect cell and three of the defect's structures in HSE06, on the same lattice but without dispersion forces. The perfect cell's atoms moved by up to 0.01 Å, which gained 0.01 eV, and the defect's structures were given the same moves beforehand. The valence-band top is the perfect cell's highest level, moved by r²SCAN's step from its k-point to the true top, and the gap of 1.7 eV is HSE06's by our DFT code. These values leave out spin–orbit coupling, which narrows the ground state's gap by 0.26 eV.", "With r²SCAN+rVV10, VASP also relaxed the states that are stable or nearly so in a larger supercell, of 96 atoms whose images lie 15.7 Å apart, and corrected them likewise. That changed their energies by −0.01 eV at +1. HSE06 wasn't run in that cell, and its energies at those charges are given the same changes.", "As the Fermi level rises through the gap, the defect's charge goes from +1 to 0. (+1/0) is shallow: no deeper state of its electron was found, and a hydrogen-like model with a calculated band mass of 0.11 free-electron masses binds it by roughly 0.014 eV. No negative state was found to be stable in the gap.", "Counting from the valence-band top, the study from r²SCAN+rVV10's energies, in the same gap, has (+1/0) shallow, about 0.014 eV from the conduction-band bottom by a hydrogen-like model.", "At a charge of +1, it has 4 Te at 2.63 Å, where Zn had 4 Te at 2.66 Å.", "The defect's own relaxation in HSE06 gained 0.02 eV at +1, 0.00 eV at 0 and 0.01 eV at −1."]}, "run_times": {"this_property": ["Our DFT code, r²SCAN single point, 2 runs (8 atoms): 6 s (32 k-points) and 8 s (128 k-points) on 4 vCPUs (AMD EPYC).", "Our DFT code, r²SCAN single point with band energies, 3 runs (8 atoms): from 8 s (32 k-points, bands at 19 k-points) to 10 s (5×5×5 k-mesh, bands at 4 k-points) on 4 vCPUs (AMD EPYC), summing to 26 s.", "Our DFT code, HSE06 single point with band energies (8 atoms, 54 k-points, bands at 1 k-point): 37 s on 16 vCPUs (AMD EPYC).", "Our DFT code, r²SCAN DFPT Γ-point phonons, permittivity and Born charges with their ground state (8 atoms, 5×5×5 k-mesh, 7×7×7 k-mesh for the density and further k-points of its own for the field's response): 77 s on 16 vCPUs (AMD EPYC).", "pydefect, finite-size charge corrections, 14 runs: 2 to 3 s each on 4 vCPUs, summing to 31 s.", "Its runs, timed or not, include those on the perfect crystal, and the semilocal search for the defect's structures."]}}